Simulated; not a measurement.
{"formula": "Mn3Co5", "space_group": "Cmmm", "property": "orbital make-up of the electronic states", "method": {"name": "r²SCAN, with Löwdin's projections of the states", "program": "our DFT code", "known_error": "In our tests on 61 crystals, our DFT code and VASP agreed within 0.05 eV on a centre and 1 point on a share nine times in ten, but another choice of orbitals often changes a share by 10 to 60% of itself, and typically moves a centre by 0.1 eV, or by 0.3 for an early metal's d and 0.7 for a metal's p."}, "notes": ["Our DFT code projects the states on free atoms' orbitals, made orthogonal by Löwdin's method, and our own script averages over energy, so counts and shares are approximate.", "A shell's centre is the mean energy of the middle 80% of its filled states, over all its element's atoms, and its marks are the means around their 10% and 90% points. Its count includes its share of the bonds, so a formally empty shell has one too.", "Energies are from the Fermi level, and states are counted down to −12 eV. A shell may have gaps between its marks, so its centre is a mean and needn't be a level. Weight in a distant band can pull a mark far out, and the centre too.", "Densities of states are of both spins, and are converged to about 5%, except beside narrow peaks and in dips. Those at the Fermi level are averaged over about 0.1 eV, so beside a steep edge they take in its tail.", "The rest of the states lies in shells that aren't named, such as most elements' outer s, or in no orbital, as between the atoms. Most metals' empty p shells aren't projected on, so their neighbours' counts and shares take in part of that weight.", "The remaining notes are on the crystal's structure and ground state.", "r²SCAN puts the magnetic metals Cr, Fe and Co too low in energy beside many of their compounds, so one that has been made can seem unstable, most of all where that element is among its competing phases.", "r²SCAN can give a metal moments that are too large, or that the real one lacks, and can choose the wrong order.", "r²SCAN's large moments on Mn made several metals' volumes over 5% too large in our tests."], "values": {"filled_shells": {"Mn 3d": {"electrons_per_atom": 5.8, "centre_eV": -1.96, "lower_mark_eV": -4.2, "upper_mark_eV": -0.6}, "Co 3d": {"electrons_per_atom": 7.8, "centre_eV": -2.27, "lower_mark_eV": -4.4, "upper_mark_eV": -0.7}}, "states_at_the_fermi_level_per_eV_per_atom": 0.41, "mean_states_per_eV_per_atom_in_ranges_from_the_fermi_level": {"−1.5 to 0 eV": 1.79, "−0.3 to 0 eV": 0.83, "0 to 0.3 eV": 0.23, "0 to 1.5 eV": 0.57}, "shares_at_the_fermi_level_percent": {"Co 3d": 45, "Mn 3d": 39, "the rest": 15}, "states_at_the_fermi_level_per_eV_per_atom_of_its_element": {"Mn 3d": 0.43, "Co 3d": 0.3}}, "structure": {"cell": {"a": 5.707, "b": 8.064, "c": 4.033}, "sites": [["Mn", "2a", 0, 0, 0], ["Mn", "4j", 0, 0.2455, 0.5], ["Co", "2b", 0.5, 0, 0], ["Co", "4e", 0.25, 0.25, 0], ["Co", "4h", 0.2601, 0, 0.5]], "relaxed_in": "r²SCAN", "starting_structure": "a calculated one from the Alexandria database"}, "ground_state": {"method": "r²SCAN", "program": "our DFT code", "energy_above_hull_meV_per_atom": 18, "magnetic_order": "ferromagnetic"}, "notes_on_the_results": {"notes": ["Within 1.5 eV of the Fermi level the density of states, per eV and atom and averaged over about 0.1 eV, is highest (2.63) at −0.80 eV. Within 1.5 eV of the Fermi level it is lowest (0.17) at +0.30 eV."]}, "run_times": {"this_property": ["Our DFT code, r²SCAN single point with density of states (8 atoms, 576 k-points, 3,136-point k-mesh for the density of states, spin-polarised): 55 s on 16 vCPUs (AMD EPYC)."]}}